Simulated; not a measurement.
{"formula": "Tl6MnCl8", "space_group": "Fm-3m", "property": "a calculation that gave no result", "of": {"calculation": "magnetocrystalline anisotropy", "settings": {"functional": "r2SCAN", "self-consistent": false}}, "method": {"name": "magnetocrystalline anisotropy, for the crystal as relaxed in r²SCAN+U+rVV10 (U = 1.7 eV on Mn)", "program": "dft"}, "notes": ["The remaining notes are on the crystal's structure and ground state.", "In our tests on five chlorides and bromides, the gap in r²SCAN with a U was up to 1.5 eV too narrow.", "With spin–orbit coupling a gap in r²SCAN+U+rVV10 is usually too narrow, so it needn't be nearer the real one than the gap without.", "r²SCAN+U+rVV10 can choose the wrong magnetic order, or give one to a crystal that really has none."], "caution": "The crystal's structure or ground state is in some doubt; see the notes after the results.", "structure": {"cell": {"a": 12.555}, "sites": [["Tl", "24d", 0, 0.25, 0.25], ["Mn", "4a", 0, 0, 0], ["Cl", "8c", 0.25, 0.25, 0.25], ["Cl", "24e", 0.2053, 0, 0]], "relaxed_in": "r²SCAN+U+rVV10 (U = 1.7 eV on Mn)", "starting_structure": "a calculated one, made by putting other elements into a structure from the Materials Project or the Crystallography Open Database and relaxing it with the learned potential PET-OMat"}, "ground_state": {"method": "r²SCAN+U+rVV10", "program": "dft", "energy_above_hull_meV_per_atom": 55, "magnetic_order": "ferromagnetic", "kind_of_order_is_decided_in_this_method": false}, "notes_on_the_results": {"notes": ["It gave no orbital moments. Spin–orbit coupling is added to the collinear state by second variation. In r²SCAN the spin moments within atomic spheres are Mn 4.49 μB. This calculation leaves out the U, so its moments and gap differ from the ground state's. The net spin moment gives μ₀M = 0.12 T. Without spin–orbit coupling, and on a rough k-mesh, the gap is about 2.7 eV. The crystal and its order are cubic, so to second order in the coupling no direction is favoured. The fourth-order constant that is left isn't calculated. Orbital moments within atomic spheres are all under 0.002 μB. The finest k-mesh has 27 points, with 263 empty bands and a smearing of 0.05 eV.", "The remaining notes are on the crystal's structure and ground state.", "The magnetic order is undecided, since the lowest states are too close to rank with confidence. The spins lie 8.9 Å or more apart and hardly couple, so they would be paramagnetic at all but the lowest temperatures.", "The gap depends on the order: in r²SCAN+U+rVV10 and on the same k-points, another state, with opposed spins and no net moment, has a gap that is 0.07 eV wider."]}, "run_times": {"this_calculation": ["r²SCAN single point with force-theorem magnetic anisotropy (15 atoms, 3×3×3 k-mesh, spin-polarised): 96 s on 4 vCPUs (Intel Xeon)."]}}